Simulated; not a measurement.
{"formula": "Ti3Nb3Al2", "space_group": "Pmmm", "property": "magnetic ground state among collinear orders", "method": {"name": "r²SCAN", "program": "dft", "known_error": "On metals with no moment on V to Ni or in an f shell in our tests, it told rightly whether a magnet has a net moment or is an antiferromagnet in 4 of 7, gave moments to 7 of 18 that have no magnetic order, and made weak magnets' moments several times too large. Its competing phases and elements may have used any of our builds. Put on one zero, their energies agreed within 0.13 meV per atom in nine of ten, but about one magnetic run in fifty ended in another state."}, "notes": ["The moments are spins alone, and a site's is that within a sphere whose radius is about 0.4 of its atom's shortest bond.", "A label such as Ti1 counts that element's sites, in the structure's order."], "caution": "Some of these results are doubtful; see the notes after them.", "structure": {"cell": {"a": 4.212, "b": 4.449, "c": 7.229}, "sites": [["Ti", "1a", 0, 0, 0], ["Ti", "1c", 0, 0, 0.5], ["Ti", "1f", 0.5, 0.5, 0], ["Nb", "1h", 0.5, 0.5, 0.5], ["Nb", "2r", 0, 0.5, 0.2491], ["Al", "2s", 0.5, 0, 0.2474]], "relaxed_in": "r²SCAN", "starting_structure": "a calculated one from the Alexandria database"}, "values": {"magnetic_order": "ferrimagnetic", "kind_of_order_is_decided_in_this_method": false, "net_moment_μB_per_formula_unit": 0.12, "magnetisation_T": 0.01, "site_moments_μB": {"Ti1": -0.33, "Ti2": 0.27, "Ti3": 0.21, "Nb1": -0.11}, "spin_polarisation_at_fermi_level_percent": -7, "list_of_orders": [{"order": "the ground state's order (spins opposed in all of the Ti1–Ti3 pairs at 3.06 Å and none of the Ti1–Ti1 pairs at 4.45 Å)", "energy_meV_per_magnetic_atom": 0}, {"order": "parallel spins on Ti1 with the smaller Ti1 and Ti2 opposed (0.2 μB on only 1/6 of the Ti)", "energy_meV_per_magnetic_atom": 3.7}, {"order": "no moments", "energy_meV_per_magnetic_atom": 5.1}]}, "ground_state": {"method": "r²SCAN", "program": "dft", "energy_above_hull_meV_per_atom": 30}, "notes_on_the_results": {"notes": ["Another order lies about as low in the rougher runs, and the net moment is small, so the kind of order isn't decided.", "By their coarse meshes of k-points, the list's energies can be several meV off.", "The polarisation is averaged over about 0.1 eV, and is negative since it favours the minority spin.", "Spins are opposed in all of the Ti1–Ti3 pairs at 3.06 Å and in all of the Ti1–Ti2 pairs at 3.61 Å. DFT often gives a metal weak moments that the real one lacks, so this one's may not be real.", "This is the lowest state found from 16 collinear starts. The list's distances and energies, per Ti, are from rougher runs with fewer k-points, on the structure relaxed from parallel spins. Some spins of a parallel start turned over by themselves, so there is no relaxed parallel state to compare with."]}}